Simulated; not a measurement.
{"formula": "RhIn3", "space_group": "P4_2/mnm", "property": "Seebeck coefficient against doping and temperature", "of": {"carriers": "holes"}, "method": {"name": "Boltzmann equation at a constant relaxation time, on r²SCAN's bands with spin–orbit coupling", "program": "The DFT code and BoltzTraP2 26.3.1", "known_error": "In our tests on six undoped semimetals at 300 K, it had the wrong sign in four, and missed the measured coefficients by 9 to 177 μV/K. In later tests with the DFT code on ScAs and WSi₂, whose bands overlap by over 1 eV, it had the right signs, and missed their small coefficients by up to 7 μV/K. Our only test on a doped crystal whose bands overlap by over 0.1 eV in r²SCAN was Cu₃SbSe₄, which is really a semiconductor, and there it missed measured coefficients by up to 340 μV/K."}, "notes": ["Each mass is that of one parabolic band with as many holes and the same conductivity or Seebeck coefficient. Those are of the holes alone, and count the undoped crystal's own among them.", "The values without an axis are for grains of all orientations side by side.", "While one sign of carrier conducts, the coefficient depends on how the relaxation time changes with energy, and not on its length. The second set of values has scattering in proportion to the density of states, which in doped crystals missed measurements by more, nearly always falling short, and sometimes had the wrong sign. Among undoped semimetals it had the measured sign in CoSi, NbP, NbAs, TaAs and ScAs, but on r²SCAN's bands not in Fe₂VAl.", "Doping only moves the Fermi level in the static crystal's bands, which is crude at 10²¹ per cm³. Phonon drag and polarons are left out, and whether the crystal can be so doped or so heated isn't calculated."], "caution": "Some of these results are doubtful; see the notes after them.", "structure": {"cell": {"a": 7.027, "c": 7.189}, "sites": [["Rh", "4f", 0.1561, 0.1561, 0], ["In", "4c", 0, 0.5, 0], ["In", "8j", 0.3485, 0.3485, 0.2579]], "relaxed_in": "r²SCAN", "starting_structure": "a calculated one from the Materials Project"}, "values": {"net_doping_per_cm3": [1e+18, 1e+19, 1e+20, 1e+21], "seebeck_coefficient_microvolt_per_K": {"300 K": [-2, -2, -3, -8], "600 K": [-7, -7, -7, -14], "900 K": [-16, -16, -16, -22]}, "seebeck_coefficient_with_scattering_by_density_of_states_microvolt_per_K": {"300 K": [-10, -10, -11, -21], "600 K": [-16, -16, -18, -36], "900 K": [-19, -19, -21, -42]}, "seebeck_coefficient_by_axis_microvolt_per_K": {"a": {"300 K": [-10, -10, -11, -16], "600 K": [-21, -21, -21, -28], "900 K": [-33, -33, -33, -38]}, "c": {"300 K": [9, 9, 8, 1], "600 K": [13, 13, 12, 0], "900 K": [7, 7, 7, -3]}}, "conductivity_over_relaxation_time_1e18_per_ohm_m_s": {"300 K": [130, 130, 130, 120], "600 K": [130, 130, 130, 120], "900 K": [130, 130, 130, 120]}, "conductivity_over_relaxation_time_by_axis_1e18_per_ohm_m_s": {"a": {"300 K": [110, 110, 110, 92], "600 K": [110, 110, 110, 93], "900 K": [110, 110, 110, 95]}, "c": {"300 K": [160, 160, 170, 180], "600 K": [160, 160, 160, 170], "900 K": [160, 160, 160, 160]}}, "undoped_seebeck_coefficient_microvolt_per_K": {"300 K": -2, "600 K": -6, "900 K": -16}, "undoped_seebeck_coefficient_with_scattering_by_density_of_states_microvolt_per_K": {"300 K": -10, "600 K": -16, "900 K": -19}, "undoped_seebeck_coefficient_by_axis_microvolt_per_K": {"a": {"300 K": -10, "600 K": -21, "900 K": -33}, "c": {"300 K": 9, "600 K": 13, "900 K": 7}}, "undoped_conductivity_over_relaxation_time_1e18_per_ohm_m_s": {"300 K": 130, "600 K": 130, "900 K": 130}, "undoped_conductivity_over_relaxation_time_by_axis_1e18_per_ohm_m_s": {"a": {"300 K": 110, "600 K": 110, "900 K": 110}, "c": {"300 K": 160, "600 K": 160, "900 K": 160}}, "undoped_carriers_of_each_sign_per_cm3": {"300 K": 7.6e+20, "600 K": 8.1e+20, "900 K": 9.2e+20}, "fermi_level_below_the_valence_band_top_eV": {"300 K": [0.36, 0.36, 0.37, 0.46], "600 K": [0.35, 0.35, 0.36, 0.46], "900 K": [0.35, 0.35, 0.36, 0.45]}, "conductivity_mass_in_electron_masses": {"300 K": [0.34, 0.35, 0.36, 0.51], "600 K": [0.39, 0.39, 0.4, 0.55], "900 K": [0.47, 0.47, 0.48, 0.63]}, "seebeck_mass_in_electron_masses": {"300 K": [0.67, 0.67, 0.64, 0.39], "600 K": [0.68, 0.68, 0.66, 0.43], "900 K": [0.66, 0.66, 0.64, 0.47]}, "overlap_of_these_bands_eV": 0.76}, "ground_state": {"method": "r²SCAN", "program": "dft", "energy_above_hull_meV_per_atom": 0, "magnetic_order": "none"}, "notes_on_the_results": {"notes": ["The undoped crystal's own electrons and holes change the coefficient by 10 μV/K or more up to 10²¹ per cm³ at 300 K, up to 10²¹ at 600 K and up to 10²¹ at 900 K, and the second set's often at heavier doping and lower temperature too. Those values, of which some even have their sign reversed, hang on the overlap, and on giving electrons and holes the same relaxation time. HSE06 gives these bands no gap.", "The bands have an overlap of 0.76 eV, against an overlap of 0.80 eV without spin–orbit coupling. A narrow gap or an overlap can change much with the method, and these results with it.", "Within 0.3 eV of their top, the valence bands have maxima at a point near k = (0.35, 0.35, 0.5) (4 valleys), at A (one valley, 0.14 eV lower) and at a point near k = (0, 0, 0.3) (2 valleys, 0.16 eV lower). Here k is in the reciprocal axes of the conventional cell. Valleys with a barrier of under 15 meV between them count as one.", "BoltzTraP2 interpolated the bands from 603 k-points that symmetry leaves distinct, and misses further points in and around the overlap by about 3 meV.", "If the real crystal has a gap, even HSE06 may leave it too narrow or closed, since the structure was relaxed without one, which can move the bonds that set it.", "The undoped values hang on the overlap, and the coefficient above all on the assumption that electrons and holes have the same relaxation time.", "No doping that was calculated gives the coefficient the carriers' own sign, so they have no power factor.", "The remaining notes are on the crystal's structure and ground state.", "Learned potentials relaxed some other structures of this formula and put them higher, and DFT didn't calculate them, so one may still be lower."]}, "run_times": {"this_property": ["r²SCAN+SOC single point with band energies, 6 runs (16 atoms, 150 k-points): from 32 s (bands at 20 k-points) to 2.0 min (bands at 126 k-points) on 16 vCPUs, summing to 8.6 min.", "BoltzTraP2, band interpolation and Boltzmann transport (16 atoms, 18 bands, 603 irreducible k-points): 9 s on 4 vCPUs (AMD EPYC).", "BoltzTraP2, band interpolation and search for valleys (16 atoms, 18 bands, 603 irreducible k-points): 10 s on 4 vCPUs (AMD EPYC).", "Together these used 2.3 vCPU-hours."]}}